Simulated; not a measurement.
{"formula": "ZrTeS4", "space_group": "Pmn2_1", "property": "electric field gradients and quadrupole couplings", "method": {"name": "r²SCAN+rVV10", "program": "dft", "known_error": "In our tests on 74 crystals, 83 quadrupole couplings of various elements lay typically 10% from the measured ones, and within 25% four times in five, though small ones can be far off."}, "notes": ["The gradients are for atoms at rest. Vzz is the tensor's principal value of largest size. A coupling is the size of eQVzz/h, for the isotope's tabulated quadrupole moment Q (Stone, IAEA, INDC(NDS)-0833, 2021). A site's number counts its element's sites in the structure's order.", "Spin–orbit coupling is left out, which can move the gradients at and beside Te. In our tests it moved some heavy elements' by next to nothing, and Bi's in Bi₂Se₃ by over half.", "The remaining notes are on the crystal's structure and ground state.", "The gap in r²SCAN+rVV10 is typically 20 to 30% too narrow, by our tests."], "caution": "The crystal's structure or ground state is in some doubt; see the notes after the results.", "structure": {"cell": {"a": 3.726, "b": 6.572, "c": 11.794}, "sites": [["Zr", "2a", 0, 0.0858, 0], ["Te", "2a", 0, 0.4154, 0.5008], ["S", "2a", 0, 0.0768, 0.3793], ["S", "2a", 0, 0.4085, 0.8753], ["S", "2a", 0, 0.7638, 0.1257], ["S", "2a", 0, 0.75, 0.6214]], "relaxed_in": "r²SCAN+rVV10", "starting_structure": "a calculated one from the Open Quantum Materials Database"}, "values": {"sites": {"Zr": {"Vzz_1e21_V_per_m2": 1.75, "asymmetry": 0.6, "isotope": "91Zr", "quadrupole_coupling_size_MHz": 7.44, "highest_NQR_line_MHz": 2.1}, "Te": {"Vzz_1e21_V_per_m2": 5.31, "asymmetry": 0.59}, "S1": {"Vzz_1e21_V_per_m2": 10.5, "asymmetry": 0.11, "Vzz_axis": "towards a neighbouring Te", "isotope": "33S", "quadrupole_coupling_size_MHz": 17.7, "highest_NQR_line_MHz": 8.85}, "S2": {"Vzz_1e21_V_per_m2": -11.4, "asymmetry": 0.04, "Vzz_axis": "towards a neighbouring Zr", "isotope": "33S", "quadrupole_coupling_size_MHz": 19.2, "highest_NQR_line_MHz": 9.61}, "S3": {"Vzz_1e21_V_per_m2": -11.2, "asymmetry": 0.02, "Vzz_axis": "towards a neighbouring Zr", "isotope": "33S", "quadrupole_coupling_size_MHz": 18.8, "highest_NQR_line_MHz": 9.39}, "S4": {"Vzz_1e21_V_per_m2": 11.2, "asymmetry": 0.12, "Vzz_axis": "towards a neighbouring Te", "isotope": "33S", "quadrupole_coupling_size_MHz": 18.9, "highest_NQR_line_MHz": 9.45}}}, "ground_state": {"method": "r²SCAN+rVV10", "program": "dft", "energy_above_hull_meV_per_atom": 106, "magnetic_order": "none"}, "notes_on_the_results": {"notes": ["By Löwdin's projections, S2's p orbital along the axis of Vzz holds 1.70 electrons, and the two across it 1.43 each on average; S3's p orbital along the axis of Vzz holds 1.70 electrons, and the two across it 1.43 each on average; S4's p orbital along the axis of Vzz holds 1.36 electrons, and the two across it 1.63 each on average. These counts move charge from anions to cations, so they compare only between sites with like neighbours, and to about 0.03 electron. In our tests such counts followed large changes of a gradient, but not always those of about 10%.", "The remaining notes are on the crystal's structure and ground state.", "The crystal's relaxation moved far from the starting structure."]}, "run_times": {"this_property": ["r²SCAN+rVV10 single point with electric field gradients (12 atoms, 150 k-points): 33 s on 4 vCPUs (Intel Xeon).", "r²SCAN+rVV10 single point (12 atoms, 150 k-points): 64 s on 4 vCPUs (Intel Xeon).", "Together these used 6.5 vCPU-minutes."]}}